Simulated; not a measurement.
{"formula": "MgV2Se4", "space_group": "C2/m", "property": "band gap and magnetic moments under pressure", "method": {"name": "r²SCAN, from cells of slightly less and more volume with the shape and atoms relaxed, at 0 K", "program": "dft", "known_error": "In our tests of r²SCAN on nine mostly stiff crystals without moments, the gap's dE/d ln V was on average 1.0 eV from the measured one and its dE/dP 7 meV per GPa, though a soft crystal's error per GPa can be many times that, and those tests say nothing of a magnet's slopes."}, "notes": ["The remaining notes are on the crystal's structure and ground state.", "r²SCAN can choose the wrong magnetic order, or give one to a crystal that really has none."], "caution": "Some of these results are doubtful; see the notes after them.", "structure": {"cell": {"a": 13.699, "b": 3.697, "c": 6.237, "beta": 114.32}, "sites": [["Mg", "2a", 0, 0, 0], ["V", "4i", 0.2555, 0, 0.2953], ["Se", "4i", 0.1223, 0, 0.4679], ["Se", "4i", 0.3565, 0, 0.0115]], "relaxed_in": "r²SCAN", "starting_structure": "a calculated one from the Alexandria database"}, "values": {"gap_slope_with_pressure_meV_per_GPa": 3.0, "gap_slope_with_log_volume_eV": -0.19, "least_direct_gap_slope_with_log_volume_eV": -0.39, "log_moment_slope_with_log_volume": 0.3, "hydrostatic_bulk_modulus_GPa": 63.7}, "ground_state": {"method": "r²SCAN", "program": "dft", "energy_above_hull_meV_per_atom": 11, "band_gap_eV": 0.43, "magnetic_order": "ferromagnetic"}, "notes_on_the_results": {"notes": ["With 2% less and more volume (steps of 0.02 in ln V), and the shape and atoms relaxed, in the same magnetic order, the pressure changes by +1.33 and −1.22 GPa, which is a bulk modulus of 63.7 GPa. Each 1% of volume changes a by 0.42%, b by 0.28% and c by 0.30%, and the angles too.", "The r²SCAN gap changes by +4 meV when squeezed and by −4 meV when stretched, so dE/d ln V is −0.19 eV and dE/dP is 3.0 meV per GPa.", "The least direct gap changes by +8 meV when squeezed and by −8 meV when stretched, so its dE/d ln V is −0.39 eV and its dE/dP is 6.2 meV per GPa.", "The integral of the spin density's size, which is 0.72 μB per atom, changes by −0.59% when squeezed and by +0.59% when stretched, so d ln m/d ln V is 0.30. The net moment doesn't change.", "A slope of under 1 eV in the volume is within the method's error, so even its sign is unsure.", "The remaining notes are on the crystal's structure and ground state.", "Without a U, the gap in r²SCAN of a compound with moments on an open d shell can be several times too narrow."]}, "run_times": {"this_property": ["r²SCAN relaxation in a fixed cell, 7 runs (7 atoms, 288 k-points, spin-polarised): from 13 s (1 step) to 23 s (4 steps) on 16 vCPUs (AMD EPYC), summing to 2.2 min.", "r²SCAN single point with band energies, 3 runs (7 atoms, 288 k-points, bands at 79 k-points, spin-polarised): 11 to 16 s each on 16 vCPUs (AMD EPYC), summing to 40 s.", "Together these used 47 vCPU-minutes."]}}